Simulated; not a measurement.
{"formula": "Ga4SnS7", "space_group": "Pc", "property": "effective masses", "method": {"name": "r²SCAN without spin–orbit coupling or phonons, as the bare bands' conductivity masses, averaged over each edge's carriers at 300 K", "program": "The DFT code and BoltzTraP2 26.3.1", "known_error": "In our tests against HSE06 with spin–orbit coupling, r²SCAN's mean masses were 8% off for the electrons of 12 semiconductors and 13% off for the holes of nine, which were mostly too light."}, "notes": ["A carrier's mass is the harmonic mean over directions.", "The distance to the next band is the least at one k-point, among the states within 0.1 eV of the edge.", "Coordinates of k are in the reciprocal axes of the conventional cell.", "The remaining notes are on the crystal's structure and ground state.", "The gap in r²SCAN is typically 20 to 30% too narrow, by our tests."], "values": {"electron_mass_mₑ": 0.42, "electron_masses_by_direction_mₑ": {"along a": 0.25, "along b": 0.36, "normal to the ab plane": 2.5}, "electron_density_of_states_mass_mₑ": 0.58, "effective_density_of_conduction_states_at_300_K_per_cm3": 1.1e+19, "conduction_bottom_at": "Γ", "distance_to_the_next_conduction_band_eV": 0.02, "hole_mass_mₑ": 1.9, "hole_masses_by_direction_mₑ": {"at 23° from a": 1.3, "along b": 1.6, "at 6° from [101]": 7.7}, "hole_density_of_states_mass_mₑ": 2.3, "effective_density_of_valence_states_at_300_K_per_cm3": 8.5e+19, "valence_top_at": "zone-boundary point k = (0.5, 0, 0)", "distance_to_the_next_valence_band_eV": 0.0}, "structure": {"cell": {"a": 7.31, "b": 6.42, "c": 12.515, "beta": 106.36}, "sites": [["Ga", "2a", 0, 0.0605, 0], ["Ga", "2a", 0.2491, 0.4251, 0.508], ["Ga", "2a", 0.3703, 0.2469, 0.2424], ["Ga", "2a", 0.5044, 0.0726, 0.0022], ["Sn", "2a", 0.8489, 0.3677, 0.1984], ["S", "2a", 0.0916, 0.0642, 0.1915], ["S", "2a", 0.2163, 0.2435, 0.9294], ["S", "2a", 0.3629, 0.4198, 0.6924], ["S", "2a", 0.4771, 0.2628, 0.4367], ["S", "2a", 0.6029, 0.0608, 0.1935], ["S", "2a", 0.7325, 0.2586, 0.9565], ["S", "2a", 0.9626, 0.2702, 0.4358]], "relaxed_in": "r²SCAN", "starting_structure": "a measured one from the Crystallography Open Database"}, "ground_state": {"method": "r²SCAN", "program": "dft", "energy_above_hull_meV_per_atom": 0, "magnetic_order": "none"}, "run_times": {"this_property": ["r²SCAN single point with band energies, 6 runs (24 atoms, 24 k-points): from 22 s (bands at 33 k-points) to 98 s (bands at 320 k-points) on 16 vCPUs (AMD EPYC), summing to 6.8 min.", "BoltzTraP2, band interpolation and Boltzmann transport (24 atoms, 7 bands, 746 irreducible k-points): 19 s on 4 vCPUs (AMD EPYC).", "Together these used 1.8 vCPU-hours."]}}